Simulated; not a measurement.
{"film": "amorphous In–Zn oxide (In:Zn = 1:1)", "defect": "an oxygen vacancy", "method": "Plane-wave PAW DFT in VASP 6.6.1, with the potentials In_d, Ga_d_GW, Zn, O and H, at 450 eV, in a periodic amorphous cell of about 72 metal atoms, made self-consistent at the one k-point (¼, ¼, ¼). Each run begins with a rough one in PBEsol, which in a charged cell gives a BRMIX warning, as it starts from neutral atoms. Every run is a single point at a structure that r²SCAN relaxed in our DFT code, in a cell that a learned potential had quenched. A defect's structure is a minimum from a search about one site. It needn't be the lowest there, nor its charge the stable one. The cell has one defect for about 100 O, and a uniform background cancels any charge. Its O are matched to the perfect film's by the least movement, which also names any vacant site, and a distance from the defect is from the nearest of that site and its H. The O K edge is the absorption of X-rays by one O's 1s electron, in the dipole approximation, as the mean of three polarisations. The cell is made self-consistent, without spin, with a whole 1s electron or half of one taken from that O and from the cell, in the meta-GGA r²SCAN or LAK. With that density held, the empty levels are found at four special k-points. A line's energy is its level, plus the cost in total energy of the whole hole in the same functional, plus one constant for each method, which puts crystalline ZnO's highest peak at 537.6 eV, the median of seven published spectra, which span 1.1 eV. Lines are Gaussians, 1 eV wide at half height, and there are no vibrations or excitations of a second electron. Everything is for 528 to 548 eV. The edge is where the cross-section first reaches 0.25 Mb, the mean energy is weighted by it, and a peak is a maximum that stands out by 3% of the highest. An initial-state shift is the depth of r²SCAN's 1s level with no hole, less the mean in the perfect cell. For that, the levels of the half of the atoms that lie furthest from the defect are aligned with the perfect cell's. The O is the hydroxyl's, or at a vacancy the one within 4 Å whose level the vacancy changes most, up or down. It's compared with the O at the same site of the perfect film. A film's spectrum would be the mean over all its O. The initial-state shifts aren't corrected for the charged defect's periodic images or background. In, Ga and Zn count as bonded to O within 2.65, 2.35 and 2.5 Å, and to H within 2.45, 2.2 and 2.25, and H to O within 1.3.", "film's_making": "The film is modelled by 7 cubic, periodic and stoichiometric cells of 162 atoms, with no surface and no hydrogen of their own. A learned potential cooled each from a melt, at 10 K/ps from 1,900 to 700 K, at no pressure. 5 more of this film's cells were dropped for beginning to crystallise. r²SCAN relaxed the cells to zero pressure, though a cube keeps a shear stress of about 1 GPa, and aged them: it put a vacancy (neutral, and +2) or a proton at each O, or a hydride beside each metal atom, relaxed, undid that and relaxed again, and kept any form that was over 0.04 eV lower with no O–O or metal–metal bond. A wider search can still find lower ones. A sputtered or ALD film isn't made so, and its structure may differ.", "known_errors": "At three sites in r²SCAN with a whole hole, a 3×3×3 mesh in place of the four k-points changed the cross-section by 1% on average, and moved the edge and peaks by at most 0.1 eV, though a faint peak can come or go. No larger cell was tried, and no second code has repeated a spectrum.", "lab_check": "Six measured peaks of crystalline β-Ga₂O₃, In₂O₃ and Mg(OH)₂ were compared with our nearest ones. On the scale that we had fixed beforehand, from the highest peaks of ZnO and MgO, r²SCAN's with a whole hole were 1.0 eV off on average, or 30% of the peaks' spacing, which misses our bar of 15%. That matched different peaks of MgO, so after seeing the spectra we set the scale here on ZnO alone. On it the miss is 0.5 eV (15%) with a whole hole in either functional, which is no fresh test. Half a hole does as well on the oxides, but gives no separate first peak in the hydroxide. The heights weren't checked, and we found no measured spectrum of a film like these or of a defect.", "series": "O K edges: oxygen vacancies in amorphous In–Zn oxide (In:Zn = 1:1)", "cell": {"name": "cell 4, site 161", "atoms_with_no_defect": "In36 Zn36 O90", "side_Å": 12.76, "film's_density_g/cm³": 6.32}, "charge": "+2", "metals_about_the_vacant_site_in_the_perfect_film": "In3Zn", "atoms_within_4_Å_of_the_defect_or_described_below,_by_their_numbers_in_this_cell,_xyz_in_Å": "the vacant site: 0.00 0.00 0.00; O 72: -1.34 1.03 -1.22; O 122: 0.78 1.41 1.34; In 10: -1.21 1.57 0.78; Zn 64: -1.40 -0.70 -1.93; In 26: 2.08 -0.02 -1.50; In 3: 1.63 -0.32 2.00; O 147: 0.49 -0.92 -2.56; O 115: -1.72 0.21 2.29; O 88: 2.87 -0.25 0.33; O 146: 1.03 -2.29 2.11; O 80: 1.82 2.16 -1.67; O 102: -0.31 3.46 -0.21; In 30: -0.30 2.73 -2.18; In 31: 1.74 3.04 0.43; O 158: -2.46 -2.25 -1.76; O 99: -0.41 -3.71 -0.75; In 14: -0.33 -3.63 1.22; O 119: 2.57 -2.65 -1.28", "about_this_form": ["A wider search in r²SCAN has since found a lower form at this site and charge.", "The film doesn't go back once this defect is undone, so its changes include a lasting rearrangement."], "O": "atom 99", "is": "the most changed O within 4 Å", "neighbours_(and_how_many_O_each_metal_has)": "In at 1.97 Å (5 O), In at 2.08 Å (6 O), In at 2.12 Å (6 O)", "from_the_defect_Å": 3.8, "in_the_perfect_film": "In at 2.01 Å (5 O), In at 2.12 Å (5 O), In at 2.12 Å (6 O)", "moved_from_there_Å": 0.51, "initial-state_shift_in_r²SCAN_eV": -0.41, "of_which_the_change_from_the_perfect_film_eV": -0.55, "absorption_in_the_perfect_film": {"cross-section_in_Mb_at_every_0.5_eV_from_528_eV": {"r²SCAN, whole hole": "0.00 0.00 0.00 0.00 0.01 0.04 0.12 0.29 0.61 0.94 1.11 1.03 0.85 0.71 0.57 0.49 0.48 0.47 0.53 0.62 0.63 0.59 0.52 0.47 0.50 0.52 0.51 0.52 0.54 0.51 0.42 0.37 0.35 0.29 0.25 0.25 0.26 0.28 0.32 0.36 0.37", "r²SCAN, half a hole": "0.00 0.00 0.00 0.01 0.03 0.07 0.16 0.34 0.61 0.93 1.15 1.16 1.07 0.89 0.70 0.62 0.56 0.57 0.67 0.73 0.76 0.71 0.60 0.59 0.63 0.63 0.62 0.65 0.66 0.58 0.51 0.48 0.40 0.33 0.31 0.30 0.30 0.33 0.36 0.37 0.38", "LAK, whole hole": "0.00 0.00 0.00 0.00 0.01 0.06 0.14 0.32 0.64 0.92 1.05 0.97 0.83 0.69 0.56 0.47 0.47 0.46 0.53 0.62 0.62 0.56 0.49 0.45 0.48 0.49 0.48 0.49 0.52 0.50 0.43 0.37 0.35 0.29 0.25 0.25 0.26 0.29 0.33 0.36 0.37"}, "peaks_in_eV_(and_Mb)": {"r²SCAN, whole hole": "533.1 (1.12), 537.8 (0.64), 542.0 (0.54)", "r²SCAN, half a hole": "533.3 (1.17), 538.0 (0.76), 541.8 (0.67)", "LAK, whole hole": "533.0 (1.05), 537.7 (0.63), 542.2 (0.52)"}, "edge_eV": {"r²SCAN, whole hole": 531.41, "r²SCAN, half a hole": 531.29, "LAK, whole hole": 531.35}, "mean_energy_eV": {"r²SCAN, whole hole": 538.15, "r²SCAN, half a hole": 538.2, "LAK, whole hole": 538.15}}, "absorption_with_the_defect": {"cross-section_in_Mb_at_every_0.5_eV_from_528_eV": {"r²SCAN, whole hole": "0.00 0.00 0.00 0.01 0.03 0.10 0.22 0.39 0.56 0.77 0.98 1.02 0.87 0.63 0.44 0.39 0.40 0.41 0.47 0.57 0.65 0.66 0.61 0.57 0.55 0.57 0.56 0.49 0.44 0.43 0.45 0.49 0.54 0.53 0.46 0.40 0.36 0.33 0.32 0.31 0.32", "r²SCAN, half a hole": "0.00 0.00 0.00 0.02 0.05 0.12 0.25 0.41 0.56 0.78 1.01 1.14 1.04 0.76 0.57 0.53 0.48 0.48 0.55 0.65 0.75 0.75 0.70 0.67 0.70 0.72 0.62 0.53 0.50 0.51 0.56 0.63 0.65 0.59 0.52 0.47 0.41 0.38 0.36 0.34 0.39", "LAK, whole hole": "0.00 0.00 0.00 0.01 0.04 0.13 0.25 0.42 0.57 0.76 0.93 0.97 0.82 0.60 0.42 0.38 0.40 0.41 0.47 0.56 0.63 0.63 0.58 0.54 0.52 0.53 0.53 0.47 0.43 0.43 0.45 0.48 0.52 0.52 0.45 0.39 0.35 0.32 0.31 0.30 0.32"}, "peaks_in_eV_(and_Mb)": {"r²SCAN, whole hole": "533.3 (1.03), 538.3 (0.66), 544.2 (0.55)", "r²SCAN, half a hole": "533.5 (1.14), 538.2 (0.76), 540.3 (0.72), 543.8 (0.66)", "LAK, whole hole": "533.3 (0.98), 538.2 (0.64), 544.2 (0.53)"}, "edge_eV": {"r²SCAN, whole hole": 531.1, "r²SCAN, half a hole": 531.01, "LAK, whole hole": 530.99}, "mean_energy_eV": {"r²SCAN, whole hole": 538.55, "r²SCAN, half a hole": 538.64, "LAK, whole hole": 538.51}}, "change_from_the_perfect_film_eV": {"edge": {"r²SCAN, whole hole": -0.31, "r²SCAN, half a hole": -0.28, "LAK, whole hole": -0.36}, "mean energy": {"r²SCAN, whole hole": 0.4, "r²SCAN, half a hole": 0.44, "LAK, whole hole": 0.35}}, "run_times": ["r²SCAN ground state, with core levels and field gradients, in VASP, 2 runs (161 to 162 atoms): 439 to 543 s each on 16 vCPUs (Intel Xeon).", "r²SCAN single point with a core hole, and its absorption at that density, in VASP, 2 runs (161 to 162 atoms): 2,294 to 2,347 s each on 16 vCPUs (AMD EPYC).", "r²SCAN single point with half a core hole, and its absorption at that density, in VASP, 2 runs (161 to 162 atoms): 1,699 to 1,820 s each on 16 vCPUs (AMD EPYC, Intel Xeon).", "LAK single point with a core hole, and its absorption at that density, in VASP, 2 runs (161 to 162 atoms): 1,323 to 2,289 s each on 16 vCPUs (AMD EPYC, Intel Xeon).", "LAK ground state, with core levels and field gradients, in VASP, 2 runs (161 to 162 atoms): 662 to 811 s each on 16 vCPUs (AMD EPYC, Intel Xeon)."]}